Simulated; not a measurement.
{"guest": "As", "face": "W(100)", "about": "As in place of W, from the face inwards. That bears on whether it gathers at the face of a growing film of W, or is buried in it.", "method": "Plane-wave PAW DFT in VASP 6.6.1, with its usual datasets at 450 eV. rev-vdW-DF2 made the structures, from the proposals of the learned potential PET-MAD. RPBE, BEEF-vdW and r²SCAN+rVV10 are single points on those, with all lengths scaled to each one's own lattice. The face is an ideal one, in a small cell with no other defect, and energies are electronic unless they say otherwise. The slab is W56, 9.4 Å thick with its lowest 16 atoms held, in a cell of 0.81 nm² by 23 Å. Its k-mesh is 3×3 for structures and 4×4 shifted for energies, which are extrapolated from a Gaussian smearing of 0.2 eV, and have a dipole correction. The slab's runs have no spin, and each state was tested for a magnet from one start in rev-vdW-DF2. Against rev-vdW-DF2's, lengths are +0.8% in RPBE, +0.5% in BEEF-vdW, -0.1% in r²SCAN+rVV10. The guest is counted from AsH3 less 3/2 H2, in the gas, and the atom that it replaces from solid W.", "search": "One W atom was replaced in each of 4 of its planes. At each site, PET-MAD relaxed 32 starts up to 1.5 Å off the site, and DFT the lowest one or two that stayed within 2.4 Å of it and left the other atoms on theirs. Any structure in which whole planes of the film had slid was set aside, even if lower, since these values are for the unfaulted film. The guest may be lower between the atoms, on top of the face, or where a neighbour has filled the site, none of which is sought here, and nor is any barrier.", "known_errors": ["Our check against measurements, mostly quoted ones, had only lone atoms in pure metals, with no halogen and only two on a lattice site. It added the interstitials' zero-point energies. For the deepest H's energy against the enthalpy of solution in the bulk, in 14 cases (H), rev-vdW-DF2 was off by a mean 0.11 eV (24% of their mean size), and by 21% in the changes between them, which met our mark. The first figure is 42% in RPBE, 52% in BEEF-vdW and 23% in r²SCAN+rVV10. For the face's state against the deepest, beside the enthalpy of segregation, in 15 cases (C, S, Si and H), rev-vdW-DF2 was off by a mean 0.29 eV (23% of their mean size), and by 56% in the changes between them, which missed our mark. The first figure is 25% in RPBE, 25% in BEEF-vdW and 30% in r²SCAN+rVV10. Those on a lattice site were off by 0.70 eV (50%) and 0.75 eV (79%), against measurements that we had marked beforehand as weak.", "In random samples, the differences between a case's states and tops moved by a mean 0.01 eV (1% of their mean size) and at most 0.10 eV, in 174 cases, with two more k-points each way in rev-vdW-DF2. Lone atoms' formation energies then moved by a mean 0.01 eV (1% of their mean size) and at most 0.14 eV, in 171 cases. The Bader charges' grid wasn't tested.", "Our DFT code, a second code with its own datasets, differed on the energies between states and tops by a mean 0.02 eV (1% of their mean size) and at most 0.14 eV, in 122 cases, and in r²SCAN+rVV10 by a mean 0.02 eV (1% of their mean size) and at most 0.15 eV, in 122 cases. It didn't repeat the formation energies.", "On lattice sites, a larger slab moved those differences in rev-vdW-DF2 by a mean 0.11 eV (13% of their mean size) and at most 0.53 eV, in 18 cases, and the formation energies by a mean 0.09 eV (5% of their mean size) and at most 0.59 eV, in 20 cases.", "Between the atoms, a larger slab moved those differences in rev-vdW-DF2 by a mean 0.08 eV (4% of their mean size) and at most 0.37 eV, in 9 cases, and the formation energies by a mean 0.05 eV (4% of their mean size) and at most 0.20 eV, in 9 cases.", "With three times the starts, on the same potential, 1 of 119 states and 1 of 15 tops were new or over 0.05 eV lower."], "sites": [{"site_under_the_outermost_atoms_Å": 0.0, "the_guest_lies": "in the site", "formation_energy_eV": {"rev-vdW-DF2": -2.65, "RPBE": -2.1, "BEEF-vdW": -2.5, "r²SCAN+rVV10": -2.61, "range": "0.55 eV, 22% of their mean size", "signs": "agree"}, "energy_over_that_at_4.6_Å_eV": {"rev-vdW-DF2": -3.91, "RPBE": -3.92, "BEEF-vdW": -4.0, "r²SCAN+rVV10": -4.23, "range": "0.32 eV, 8% of their mean size", "signs": "agree"}, "in_rev-vdW-DF2": {"move_off_the_site_Å": 0.22, "height_over_the_clean_face's_outermost_atoms_Å": 0.03, "nearest_neighbours_Å": {"W": [2.7, 2.71, 2.71, 2.71, 3.06, 3.2, 3.2]}, "bader_charge_e": -0.58, "largest_move_of_a_film_atom_Å": 0.3, "it_and_its_neighbours_Å": "As 0.00 0.00 0.03; W 2.26 0.00 -1.45; W -2.26 0.00 -1.45; W 0.02 2.28 -1.44; W 0.02 -2.28 -1.44; W 0.01 0.00 -3.03; W -2.24 2.28 -0.06; W -2.24 -2.29 -0.06"}}, {"site_under_the_outermost_atoms_Å": 1.5, "the_guest_lies": "beside or over the vacancy, rather than in it", "formation_energy_eV": {"rev-vdW-DF2": 0.4, "RPBE": 0.89, "BEEF-vdW": 0.61, "r²SCAN+rVV10": 0.62, "range": "0.49 eV, 78% of their mean size", "signs": "agree"}, "energy_over_that_at_4.6_Å_eV": {"rev-vdW-DF2": -0.86, "RPBE": -0.93, "BEEF-vdW": -0.89, "r²SCAN+rVV10": -1.0, "range": "0.14 eV, 15% of their mean size", "signs": "agree"}, "in_rev-vdW-DF2": {"move_off_the_site_Å": 0.85, "height_over_the_clean_face's_outermost_atoms_Å": -0.85, "nearest_neighbours_Å": {"W": [2.51, 2.55, 2.68, 2.68, 2.73, 2.83, 2.83]}, "bader_charge_e": -0.67, "largest_move_of_a_film_atom_Å": 0.73, "it_and_its_neighbours_Å": "As 0.00 0.00 -0.85; W 0.00 -2.43 -0.24; W 0.00 2.30 0.24; W -2.39 -0.85 0.00; W 2.39 -0.85 0.00; W 0.00 1.66 -3.02; W -2.23 1.64 -1.41; W 2.23 1.64 -1.40"}}, {"site_under_the_outermost_atoms_Å": 3.1, "the_guest_lies": "in the site", "formation_energy_eV": {"rev-vdW-DF2": 0.7, "RPBE": 1.28, "BEEF-vdW": 0.95, "r²SCAN+rVV10": 1.07, "range": "0.58 eV, 58% of their mean size", "signs": "agree"}, "energy_over_that_at_4.6_Å_eV": {"rev-vdW-DF2": -0.56, "RPBE": -0.54, "BEEF-vdW": -0.55, "r²SCAN+rVV10": -0.55, "range": "0.02 eV, 4% of their mean size", "signs": "agree"}, "in_rev-vdW-DF2": {"move_off_the_site_Å": 0.09, "height_over_the_clean_face's_outermost_atoms_Å": -3.17, "nearest_neighbours_Å": {"W": [2.69, 2.71, 2.71, 2.73, 2.79, 2.81, 2.81, 2.87, 3.07, 3.16, 3.16, 3.2, 3.22, 3.22]}, "bader_charge_e": -0.54, "largest_move_of_a_film_atom_Å": 0.05, "it_and_its_neighbours_Å": "As 0.00 0.00 -3.17; W 2.24 0.00 -4.65; W -0.02 2.26 -4.65; W -0.02 -2.26 -4.65; W -2.28 0.00 -4.66; W -2.22 0.00 -1.48; W -0.04 -2.24 -1.47; W -0.04 2.24 -1.47; W 2.30 0.00 -1.46; W -0.02 0.00 -6.24; W 2.23 2.25 -3.06; W 2.23 -2.25 -3.06; W 0.26 0.00 0.02; W -2.29 2.26 -3.08; W -2.29 -2.26 -3.08"}}, {"site_under_the_outermost_atoms_Å": 4.6, "the_guest_lies": "in the site", "formation_energy_eV": {"rev-vdW-DF2": 1.26, "RPBE": 1.82, "BEEF-vdW": 1.5, "r²SCAN+rVV10": 1.62, "range": "0.56 eV, 36% of their mean size", "signs": "agree"}, "in_rev-vdW-DF2": {"move_off_the_site_Å": 0.01, "height_over_the_clean_face's_outermost_atoms_Å": -4.64, "nearest_neighbours_Å": {"W": [2.73, 2.76, 2.76, 2.76, 2.77, 2.77, 2.77, 2.77, 3.15, 3.17, 3.17, 3.17, 3.2, 3.2]}, "bader_charge_e": -0.56, "largest_move_of_a_film_atom_Å": 0.04, "it_and_its_neighbours_Å": "As 0.00 0.00 -4.64; W 2.24 0.00 -3.07; W 0.03 2.26 -3.07; W 0.03 -2.27 -3.07; W -2.25 0.00 -6.24; W -2.27 0.00 -3.06; W 0.01 2.26 -6.24; W 0.01 -2.26 -6.24; W 2.27 0.00 -6.24; W -0.03 0.00 -1.49; W 0.01 0.00 -7.81; W -2.24 2.25 -4.65; W -2.24 -2.25 -4.65; W 2.27 -2.26 -4.65; W 2.27 2.26 -4.65"}}], "doubts": ["Some of these results are doubtful; see the notes after them."], "notes_on_the_results": {"doubts": ["The state at 0.0 Å isn't the lowest that was found. A structure with the guest over 2.4 Å from the site lies 0.56 eV lower, in rev-vdW-DF2 on the structures' mesh, and such structures weren't sought for themselves.", "The state at 1.5 Å isn't the lowest that was found. A structure with the guest over 2.4 Å from the site lies 1.29 eV lower, in rev-vdW-DF2 on the structures' mesh, and such structures weren't sought for themselves."]}, "run_times": ["rev-vdW-DF2 single points on a crystal at several volumes in VASP (1 atoms): 403 s on 16 vCPUs (AMD EPYC).", "RPBE single points on a crystal at several volumes in VASP (1 atoms): 21 s on 16 vCPUs (AMD EPYC).", "BEEF-vdW single points on a crystal at several volumes in VASP (1 atoms): 228 s on 16 vCPUs (Intel Xeon).", "r²SCAN+rVV10 single points on a crystal at several volumes in VASP (1 atoms): 94 s on 16 vCPUs (AMD EPYC).", "a search with the learned potential PET-MAD, 5 runs (56 atoms): 36 to 100 s each on 16 vCPUs (AMD EPYC, Intel Xeon).", "rev-vdW-DF2 relaxation of a slab in VASP, with the learned potential PET-MAD choosing the steps, 9 runs (56 atoms): 1,185 to 2,815 s each on 16 vCPUs (AMD EPYC, Intel Xeon).", "rev-vdW-DF2 single point on a slab in VASP, with Bader's charges by critic2, 5 runs (56 atoms): 725 to 996 s each on 16 vCPUs (AMD EPYC).", "RPBE, BEEF-vdW and r²SCAN+rVV10 single points on a slab in VASP, 5 runs (56 atoms): 3,148 to 5,602 s each on 16 vCPUs (AMD EPYC, Intel Xeon).", "rev-vdW-DF2 test for spin in VASP, 5 runs (56 atoms): 1,904 to 3,013 s each on 16 vCPUs (AMD EPYC).", "rev-vdW-DF2 relaxation of a molecule, and its single points in four functionals, in VASP, 2 runs (2 to 4 atoms): 132 to 254 s each on 16 vCPUs (AMD EPYC)."]}